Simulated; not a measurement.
{"formula": "Ca2MgBiSb", "space_group": "Cmc2_1", "property": "phonon spectrum", "method": {"name": "harmonic phonons by finite displacements in r²SCAN+rVV10", "program": "The DFT code for the forces and phonopy 4.13 for the interpolation, with our own scripts for the force constants and sums", "known_error": "In our tests of r²SCAN on insulators without moments, the highest optical frequency at Γ, without any longitudinal shift, was typically 1.3% from the measured one (91 crystals) and the entropy at 298 K 1.2% (62), with nine in ten within about 6 and 4%, but one soft polar mode was 30% too low."}, "notes": ["The force constants are from frozen waves at 6 distinct wavevectors, on a superlattice that is at least 9 Å across.", "The LO–TO splitting is from Born charges and ε∞ found by perturbation theory with r²SCAN.", "The optical frequencies at Γ are without the shift of the longitudinal modes.", "On a superlattice under 10 Å across the displacements may be off by 5% or more, since it has few of the long waves on which they rest.", "The sums over the modes are given whether or not the crystal survives to each temperature, and leave out anharmonicity and thermal expansion.", "An instability between the calculated wavevectors could be missed, as could a weak one to a uniform strain.", "The Debye temperature is that of a Debye spectrum with the same mean frequency, and can lie far from the usual one, which rests on the sound waves.", "The dispersion's lines are in the reciprocal axes of the conventional cell, and run from Γ up to the wave that doubles the primitive cell. A point with * is interpolated, which is least sure for the lowest branches, and can make a real mode imaginary. At ζ = 0 the longitudinal modes have their shift for that direction. On a superlattice under 10 Å across, a low mode with * can be off by half or more, as one was in our test of HfVGe.", "Wavevectors q are in the reciprocal axes of the conventional cell. After ≡ comes the shortest equivalent one.", "The vibrations are calculated without spin–orbit coupling, which can shift them with such heavy atoms.", "The remaining notes are on the crystal's structure and ground state.", "The ground state's two gaps alone don't show whether spin–orbit coupling has inverted the bands.", "Without spin–orbit coupling, the gap in r²SCAN+rVV10 of a compound of Pb, Bi or Po can be far wider than the real one, as it is in PbTe and Bi₂Te₃.", "With spin–orbit coupling a gap in r²SCAN+rVV10 is usually too narrow, unless the bands are inverted, so it needn't be nearer the real one than the gap without."], "structure": {"cell": {"a": 4.685, "b": 17.576, "c": 7.301}, "sites": [["Ca", "4a", 0, 0.0218, 0], ["Ca", "4a", 0, 0.1953, 0.3023], ["Mg", "4a", 0, 0.4012, 0.1681], ["Bi", "4a", 0, 0.1784, 0.777], ["Sb", "4a", 0, 0.4356, 0.7814]], "relaxed_in": "r²SCAN+rVV10", "starting_structure": "a calculated one from the Open Quantum Materials Database"}, "values": {"has_imaginary_modes": false, "highest_frequency_cm-1": 288, "optical_frequencies_at_gamma_cm-1": [48, 59, 60, 63, 79, 85, 86, 97, 98, 102, 115, 137, 142, 143, 149, 161, 161, 172, 173, 178, 182, 192, 244, 253, 258, 262, 263], "highest_longitudinal_frequency_at_gamma_cm-1": 273, "frequencies_at_zone_boundary_cm-1": {"q = (1, 0, 0) ≡ (0, 1, 0)": [27, 42, 46, 52, 60, 61, 67, 73, 73, 84, 86, 99, 100, 114, 141, 144, 147, 160, 161, 161, 177, 177, 180, 184, 202, 241, 256, 258, 261, 263], "q = (1, 0, 1/2) ≡ (0, 1, 1/2)": [31, 31, 56, 56, 65, 65, 73, 73, 82, 82, 96, 96, 109, 109, 142, 142, 150, 150, 164, 164, 170, 170, 186, 186, 222, 222, 262, 262, 262, 262], "q = (0, 0, 1/2)": [31, 31, 47, 47, 49, 49, 79, 79, 91, 91, 96, 96, 112, 112, 139, 139, 150, 150, 162, 162, 171, 171, 184, 184, 225, 225, 262, 262, 265, 265], "q = (1/2, 1/2, 1/2)": [34, 34, 60, 60, 74, 74, 82, 82, 89, 89, 100, 100, 112, 112, 143, 143, 153, 153, 159, 159, 165, 165, 188, 188, 201, 201, 253, 253, 282, 282], "q = (1/2, 1/2, 0)": [41, 44, 49, 64, 70, 77, 78, 78, 90, 92, 95, 106, 109, 121, 136, 143, 145, 150, 157, 160, 162, 164, 167, 198, 200, 207, 245, 259, 271, 288]}, "dispersion_cm-1": {"(ζ, 0, 0)": {"ζ = 0": [0, 0, 0, 48, 59, 60, 63, 79, 85, 86, 97, 98, 102, 115, 141, 142, 143, 149, 161, 161, 172, 173, 182, 192, 210, 244, 253, 258, 262, 273], "ζ = 1/2*": [41, 45, 50, 61, 72, 77, 78, 80, 90, 92, 94, 106, 110, 119, 138, 144, 145, 150, 156, 159, 160, 165, 169, 198, 200, 207, 245, 259, 271, 288], "ζ = 1": [27, 42, 46, 52, 60, 61, 67, 73, 73, 84, 86, 99, 100, 114, 141, 144, 147, 160, 161, 161, 177, 177, 180, 184, 202, 241, 256, 258, 261, 263]}, "(0, ζ, 0)": {"ζ = 0": [0, 0, 0, 49, 59, 60, 63, 79, 85, 86, 97, 98, 102, 115, 137, 142, 143, 161, 161, 172, 173, 178, 182, 183, 196, 246, 257, 258, 262, 263], "ζ = 1/2*": [18, 26, 35, 46, 62, 62, 64, 76, 78, 84, 92, 99, 101, 115, 139, 143, 145, 160, 161, 166, 176, 177, 181, 184, 199, 244, 256, 258, 261, 263], "ζ = 1": [27, 42, 46, 52, 60, 61, 67, 73, 73, 84, 86, 99, 100, 114, 141, 144, 147, 160, 161, 161, 177, 177, 180, 184, 202, 241, 256, 258, 261, 263]}, "(0, 0, ζ)": {"ζ = 0": [0, 0, 0, 48, 59, 63, 68, 85, 86, 91, 97, 98, 103, 115, 137, 142, 149, 151, 161, 165, 172, 173, 178, 192, 198, 244, 253, 260, 262, 263], "ζ = 1/4*": [19, 28, 29, 46, 55, 60, 69, 85, 87, 93, 96, 96, 105, 115, 138, 140, 149, 150, 163, 165, 168, 176, 177, 189, 207, 239, 258, 262, 263, 263], "ζ = 1/2": [31, 31, 47, 47, 49, 49, 79, 79, 91, 91, 96, 96, 112, 112, 139, 139, 150, 150, 162, 162, 171, 171, 184, 184, 225, 225, 262, 262, 265, 265]}}, "density_of_states": {"bin_width_cm-1": 20, "percent_of_modes": [0, 6, 8, 11, 13, 9, 1, 17, 10, 6, 5, 2, 6, 6, 1]}, "mean_frequency_cm-1": 138, "mean_frequency_by_element_cm-1": {"Ca": 149, "Mg": 220, "Bi": 69, "Sb": 104}, "debye_temperature_of_the_mean_frequency_K": 265, "widest_gap_cm-1": 15, "branch_groups": [{"branches": 14, "range_cm-1": [0, 121], "kinetic_energy_percent": {"Bi": 39, "Sb": 36, "Ca": 21}}, {"branches": 16, "range_cm-1": [136, 288], "kinetic_energy_percent": {"Ca": 57, "Mg": 34}}], "zero_point_energy_meV_per_atom": 25.7, "vibrational_free_energy_meV_per_atom": {"50 K": 25, "100 K": 19, "200 K": -6, "298 K": -41, "600 K": -194, "1000 K": -456}, "vibrational_entropy_J_per_K_mol_atoms": {"50 K": 6.2, "100 K": 15.9, "200 K": 30.1, "298 K": 39.4, "600 K": 56.4, "1000 K": 69.1}, "isochoric_heat_capacity_J_per_K_mol_atoms": {"50 K": 10.0, "100 K": 17.8, "200 K": 22.6, "298 K": 23.8, "600 K": 24.7, "1000 K": 24.8}, "isochoric_specific_heat_at_298_K_J_per_g_K": 0.274, "mean_on_site_force_constant_N_per_m": {"Ca": 58, "Mg": 75, "Bi": 80, "Sb": 89}, "rms_displacement_along_one_axis_at_298_K_Å": {"Ca": 0.128, "Mg": 0.117, "Bi": 0.12, "Sb": 0.098}, "rms_displacement_along_one_axis_at_0_K_Å": {"Ca": 0.058, "Mg": 0.061, "Bi": 0.039, "Sb": 0.039}, "rms_displacement_by_axis_at_298_K_Å": {"Ca": {"a": 0.111, "b": 0.119, "c": 0.15}, "Mg": {"a": 0.105, "b": 0.117, "c": 0.127}, "Bi": {"a": 0.092, "b": 0.105, "c": 0.153}, "Sb": {"a": 0.091, "b": 0.103, "c": 0.1}}}, "ground_state": {"method": "r²SCAN+rVV10", "program": "dft", "energy_above_hull_meV_per_atom": 0, "magnetic_order": "none"}, "notes_on_the_results": {"notes": ["The zone's boundary is listed only where a wave doubles the cell. The softest mode there has 53% of its kinetic energy on Bi, 29% on Sb and 13% on Ca, and moves the atoms mostly along c."]}, "run_times": {"this_property": ["r²SCAN+rVV10 single point (10 atoms, 192 k-points): 41 s on 4 vCPUs (AMD EPYC).", "r²SCAN+rVV10 single point, 80 runs: from 12 s (10 atoms, 192 k-points) to 57 s (20 atoms, 96 k-points) on 16 vCPUs (AMD EPYC), summing to 47 min.", "r²SCAN DFPT permittivity and Born charges with their ground state (10 atoms, 120 k-points, 360-point k-mesh for the density and further k-points of its own for the field's response): 82 s on 16 vCPUs (AMD EPYC).", "phonopy, phonon spectrum and thermal properties from given force constants (10 atoms): 3 s on 4 vCPUs (Intel Xeon).", "phonopy, phonon density of states from given force constants (10 atoms): 2 s on 4 vCPUs (Intel Xeon).", "phonopy, phonon dispersion from given force constants (10 atoms): 1 s on 4 vCPUs (Intel Xeon).", "Together these used 13 vCPU-hours."]}}